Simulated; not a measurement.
{"formula": "Eu2SiS4", "space_group": "P2_1/m", "property": "dielectric response", "method": {"name": "r²SCAN finite displacements for the vibrations and the Born charges, by forces and Berry phases, and HSE06 perturbation theory for the electronic permittivity, at 0 K, in its magnetic order", "program": "dft", "known_error": "In our tests of this method on magnetic insulators in which HSE06 gave a value, most of them with a U, the electronic permittivity was typically 5% from the measured one (12 crystals, whose mean errors reached 10%), and the static one typically 7% (15, many measured at room temperature, whose mean errors reached 21%)."}, "notes": ["Perturbation theory here doesn't take r²SCAN with spin, so the electronic permittivity is HSE06's, on the same structure. In our tests HSE06's electronic permittivity was 5% below the measured one in MnO, but 20 and 51% above it in two compounds of Eu.", "The indices and the reflectance, at normal incidence, hold well below the gap and above the vibrations, and the polarisability is by Clausius and Mossotti's relation. A single permittivity is a mean over directions, and the single index and the reflectance follow from the mean electronic permittivity. The principal indices are listed lowest first, and the birefringence is their spread.", "Tensors have x along a and y in the plane of a and b, and a Born tensor is that of the atom at its site's listed position, with a row for each direction of the field. An element's sites are numbered in the structure's order.", "The listed frequencies are harmonic, at Γ and transverse, with each degenerate set given once, and a negative one is imaginary. Stability away from Γ wasn't calculated.", "The remaining notes are on the crystal's structure and ground state.", "r²SCAN can make the volume of a compound of divalent Eu 5% too small.", "r²SCAN puts europium's filled 4f states too high, so the real gap may be much wider than r²SCAN's.", "r²SCAN can choose the wrong magnetic order, or give one to a crystal that really has none."], "caution": "Some of these results are doubtful; see the notes after them.", "structure": {"cell": {"a": 6.547, "b": 6.584, "c": 8.09, "beta": 108.09}, "sites": [["Eu", "2e", 0.2175, 0.25, 0.0503], ["Eu", "2e", 0.2713, 0.25, 0.5693], ["Si", "2e", 0.7762, 0.25, 0.2012], ["S", "2e", 0.5821, 0.25, 0.3685], ["S", "2e", 0.6067, 0.25, 0.9317], ["S", "4f", 0.009, -0.0003, 0.7391]], "relaxed_in": "r²SCAN", "starting_structure": "a measured one from the Crystallography Open Database"}, "values": {"static_permittivity": null, "electronic_permittivity": 4.96, "ionic_permittivity": null, "refractive_index": 2.23, "principal_refractive_indices": [2.208, 2.22, 2.255], "birefringence": 0.046, "reflectance_below_the_gap": 0.145, "electronic_polarisability_Å3_per_formula_unit": 22.5, "static_permittivity_tensor": null, "electronic_permittivity_tensor": [[4.97, 0, -0.07], [0, 4.88, 0], [-0.07, 0, 5.04]], "born_charges_e": [{"site": "Eu1", "mean": 2.32, "tensor": [[2.5, 0, -0.24], [0, 2.39, 0], [-0.05, 0, 2.07]]}, {"site": "Eu2", "mean": 2.76, "tensor": [[2.47, 0, 0.03], [0, 2.56, 0], [-0.14, 0, 3.25]]}, {"site": "Si", "mean": 2.72, "tensor": [[3.01, 0, 0.01], [0, 2.41, 0], [-0.06, 0, 2.75]]}, {"site": "S1", "mean": -2.06, "tensor": [[-2.6, 0, 0.62], [0, -1.55, 0], [0.75, 0, -2.03]]}, {"site": "S2", "mean": -2.02, "tensor": [[-1.86, 0, -0.36], [0, -1.58, 0], [-0.5, 0, -2.63]]}, {"site": "S3", "mean": -1.86, "tensor": [[-1.76, 0.14, -0.03], [-0.01, -2.11, 0.05], [0, 0.04, -1.7]]}], "infrared_active_frequencies_cm-1": [-41, 37, 72, 99, 108, 135, 143, 163, 165, 188, 217, 221, 264, 290, 405, 516, 522, 540], "permittivity_that_each_adds": null, "other_optical_frequencies_cm-1": [24, 61, 62, 77, 79, 93, 94, 120, 147, 157, 160, 166, 211, 214, 221, 274, 284, 405, 518, 519, 536], "highest_polar_longitudinal_frequency_cm-1": 571}, "ground_state": {"method": "r²SCAN", "program": "dft", "energy_above_hull_meV_per_atom": 0, "magnetic_order": "ferromagnetic"}, "notes_on_the_results": {"notes": ["The static permittivity is too unsure to count as a result. A vibration at Γ is imaginary, at 41i cm⁻¹, so in r²SCAN the crystal would distort, unless zero-point motion or heat holds it. The ions' response holds only at a minimum. Moving the atoms along the vibration at 41i cm⁻¹ would lower the space group to P2_1. From the electrons and the real vibrations alone, the static permittivity would be 6.75 along b, and from 9.88 to 10.7 in the plane of a and c, with a mean of 9.12. That leaves out a polar vibration that came out imaginary or at zero, so a real crystal's value may be far higher for a field along that vibration's dipole.", "The lowest optical vibration's kinetic energy is 74% S and 22% Eu, and the highest one's 62% Si and 38% S.", "By site, the lowest vibration's kinetic energy is 38% S2, 25% S1, 14% Eu2 and 10% S3.", "Where the gap without exact exchange is narrow or closed, as it is here, HSE06's electronic permittivity can be far off.", "The structure's symmetry forbids piezoelectricity.", "For comparison, the crystal was relaxed again and calculated wholly in PBEsol, with a U of 8.8 eV on Eu. Its volume there is 2.3% smaller. Its gap on the k-mesh is then 2.17 eV. That gives a mean electronic permittivity of 5.59 and no firm static one, with the lowest vibration at 36i cm⁻¹. That relaxation, and any run in PBEsol with phonons or Berry phases, count in this record's times, but not in its values."]}, "run_times": {"this_property": ["r²SCAN finite-difference Γ-point phonons with their ground state (14 atoms, 120 k-points, spin-polarised): 10 min on 16 vCPUs (AMD EPYC).", "r²SCAN single point with Berry-phase polarisation, 27 runs (14 atoms, 180 k-points, spin-polarised): 24 to 54 s each on 16 vCPUs (AMD EPYC), summing to 19 min.", "HSE06 single point (14 atoms, 24 k-points, spin-polarised): 45 s on 16 vCPUs (AMD EPYC).", "HSE06 DFPT permittivity and Born charges with their ground state (14 atoms, 24 k-points, further k-points of its own for the field's response, spin-polarised): 12 min on 32 vCPUs (AMD EPYC).", "PBEsol+U single point (14 atoms, 30 k-points, spin-polarised): 15 s on 4 vCPUs (AMD EPYC).", "PBEsol+U single point (14 atoms, 120 k-points, spin-polarised): 14 s on 16 vCPUs (AMD EPYC).", "PBEsol+U relaxation (14 atoms, 30 k-points, spin-polarised, 6 steps): 13 s on 16 vCPUs (AMD EPYC).", "PBEsol+U single point with band energies, 2 runs (14 atoms, 120 k-points, spin-polarised): 17 s (bands at 21 k-points) and 26 s (bands at 76 k-points) on 16 vCPUs (AMD EPYC).", "PBEsol+U DFPT Γ-point phonons, permittivity and Born charges with their ground state (14 atoms, 48 k-points, further k-points of its own for the field's response, spin-polarised): 2.5 min on 16 vCPUs (AMD EPYC).", "PBEsol+U DFPT Γ-point phonons with their ground state (14 atoms, 200 k-points, spin-polarised): 4.1 min on 16 vCPUs (AMD EPYC).", "Together these used 17 vCPU-hours."]}}